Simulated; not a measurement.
{"formula": "Sr2MnInS5", "space_group": "Cmc2_1", "property": "magnetic ground state among collinear orders", "method": {"name": "r²SCAN", "program": "dft", "known_error": "On metals of V to Ni other than oxides and halides in our tests, it told rightly whether a magnet has a net moment or is an antiferromagnet in 82 of 96, made strong magnets' net moments 14% too large on average, and gave moments to 13 of 22 that have no magnetic order. Its competing phases and elements may have used any of our builds. Put on one zero, their energies agreed within 0.13 meV per atom in nine of ten, but about one magnetic run in fifty ended in another state."}, "notes": ["The moments are spins alone, and a site's is that within a sphere whose radius is about 0.4 of its atom's shortest bond.", "A label such as S4 counts that element's sites, in the structure's order.", "Plain r²SCAN's moments in the antiferromagnetic metals that we tested were about right where the measured ones are large, but 1 to 2 μB too high where those are about 2 μB or less. Plain r²SCAN also gives moments, small or large, to many metals that have no magnetic order."], "caution": "Some of these results are doubtful; see the notes after them.", "structure": {"cell": {"a": 3.874, "b": 17.686, "c": 12.498}, "sites": [["Sr", "4a", 0, 0.1023, 0], ["Sr", "4a", 0, 0.1298, 0.3513], ["Mn", "4a", 0, 0.2302, 0.624], ["In", "4a", 0, 0.4373, 0.206], ["S", "4a", 0, 0.0583, 0.5876], ["S", "4a", 0, 0.2719, 0.9975], ["S", "4a", 0, 0.2954, 0.2445], ["S", "4a", 0, 0.3658, 0.6676], ["S", "4a", 0, 0.4949, 0.3796]], "relaxed_in": "r²SCAN", "starting_structure": "a calculated one from the Alexandria database"}, "values": {"magnetic_order": "antiferromagnetic", "kind_of_order_is_decided_in_this_method": false, "net_moment_μB_per_formula_unit": 0.0, "site_moments_μB": {"Mn": [3.83, -3.83], "S4": [0.06, -0.06]}, "list_of_orders": [{"order": "parallel spins", "energy_meV_per_magnetic_atom": 0}, {"order": "the ground state's order (spins opposed in all of the Mn–Mn pairs at 3.88 Å, half at 6.59 Å and half at 9.02 Å)", "energy_meV_per_magnetic_atom": 1.6}, {"order": "spins opposed in none of the Mn–Mn pairs at 3.88 Å, none at 6.59 Å and all at 9.02 Å", "energy_meV_per_magnetic_atom": 7.1}, {"order": "spins opposed in none of the Mn–Mn pairs at 3.88 Å, half at 6.59 Å and all at 9.02 Å", "energy_meV_per_magnetic_atom": 8.9}]}, "ground_state": {"method": "r²SCAN", "program": "dft", "energy_above_hull_meV_per_atom": 77}, "notes_on_the_results": {"notes": ["By their coarse meshes of k-points, the list's energies can be several meV off.", "The magnetic order is undecided, since the lowest states are too close to rank with confidence. One of them has a net moment of 4.0 μB per formula unit, and the values are for another. Spins are opposed in all of the Mn–Mn pairs at 3.87 Å. The spins form (110) layers 1.7 to 2.0 Å apart, two up and two down.", "This is the lowest state found from seven collinear starts. The list's distances and energies, per Mn, are from rougher runs with fewer k-points, on the structure relaxed from parallel spins. With the two compared states relaxed and with the full k-points, this state lies 3.6 meV per Mn below parallel spins. The list leaves out further states, from +9.5 up.", "In its magnetic order, a distortion shifts atoms by up to 0.04 Å, which is averaged out in the structure that is given. Before that averaging, Mn has 6 S (5 at 2.46 to 2.52 and 1 at 3.07 Å).", "The ground state's bands, in r²SCAN, touch or overlap only slightly, and that functional can close a real gap."]}}